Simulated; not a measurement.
{"formula": "Yb3B5O12", "space_group": "Pmna", "property": "magnetic ground state among collinear orders", "method": {"name": "r²SCAN", "program": "dft", "known_error": "On compounds of Ce, Yb and the actinides in our tests, it told rightly whether a magnet has a net moment or is an antiferromagnet in 29 of 41, and gave moments to 30 of 43 that have no magnetic order. Its competing phases and elements may have used any of our builds. Put on one zero, their energies agreed within 0.13 meV per atom in nine of ten, but about one magnetic run in fifty ended in another state."}, "notes": ["The moments are spins alone, and a site's is that within a sphere whose radius is about 0.4 of its atom's shortest bond.", "A label such as Yb1 counts that element's sites, in the structure's order.", "The values with spin–orbit coupling rest on a further run, with no atom moved and the spins started along c. All the others leave it out.", "The measured crystal that matches it was made under high pressure, and may be only metastable at normal pressure.", "r²SCAN binds trivalent Yb too weakly, by about 0.6 eV for each Yb atom beyond its usual error, and divalent YbCl₂ by 0.4, in our tests against measurement. It also puts Yb's filled 4f levels too high, which narrows the gap of a compound of divalent Yb or closes it.", "Beside the open 4f shell of trivalent Ce, Eu or Yb, the gap in r²SCAN usually opens at the 4f levels, and was 4 to 8 times too narrow in our tests on five oxides.", "With spin–orbit coupling a gap in r²SCAN is usually too narrow, so it needn't be nearer the real one than the gap without."], "caution": "Some of these results are doubtful; see the notes after them.", "structure": {"cell": {"a": 12.74, "b": 4.601, "c": 12.449}, "sites": [["Yb", "4e", 0.1321, 0, 0], ["Yb", "8i", 0.1358, 0.0017, 0.308], ["B", "4f", 0.3379, 0.5, 0], ["B", "4h", 0, 0.4562, 0.3739], ["B", "4h", 0, 0.4619, 0.1504], ["B", "8i", 0.2019, 0.4696, 0.8487], ["O", "4g", 0.25, 0.6555, 0.25], ["O", "4h", 0, 0.2398, 0.0718], ["O", "4h", 0, 0.2415, 0.6392], ["O", "4h", 0, 0.3051, 0.2626], ["O", "8i", 0.0957, 0.3351, 0.4265], ["O", "8i", 0.0948, 0.3437, 0.8546], ["O", "8i", 0.2047, 0.2209, 0.1512], ["O", "8i", 0.2335, 0.3112, 0.5647]], "relaxed_in": "r²SCAN", "starting_structure": "a calculated one from the Materials Project"}, "values": {"magnetic_order": "ferromagnetic", "kind_of_order_is_decided_in_this_method": false, "net_moment_μB_per_formula_unit": 3.0, "magnetisation_T": 0.19, "site_moments_μB": {"Yb1": 0.93, "Yb2": 0.92}, "with_spin_orbit": {"sizes_of_spin_moments_μB": {"Yb": 0.85}, "net_spin_moment_μB_per_formula_unit": 2.74}, "without_it_on_the_same_k_points": {"sizes_of_spin_moments_μB": {"Yb": 0.93}, "net_spin_moment_μB_per_formula_unit": 3.0}, "list_of_orders": [{"order": "spins opposed in none of the Yb2–Yb2 pairs at 3.25 Å, none of the Yb1–Yb1 pairs at 3.37 Å, all of the Yb1–Yb2 pairs at 3.80 Å and none of the Yb1–Yb1 pairs at 6.91 Å", "energy_meV_per_magnetic_atom": -0.1}, {"order": "spins opposed in none of the Yb2–Yb2 pairs at 3.25 Å, none of the Yb1–Yb1 pairs at 3.37 Å, half of the Yb1–Yb2 pairs at 3.80 Å and none of the Yb1–Yb1 pairs at 6.91 Å", "energy_meV_per_magnetic_atom": -0.1}, {"order": "spins opposed in none of the Yb2–Yb2 pairs at 3.25 Å, all of the Yb1–Yb1 pairs at 3.37 Å, half of the Yb1–Yb2 pairs at 3.80 Å and all of the Yb1–Yb1 pairs at 6.91 Å", "energy_meV_per_magnetic_atom": -0.1}, {"order": "spins opposed in all of the Yb2–Yb2 pairs at 3.25 Å, none of the Yb1–Yb1 pairs at 3.37 Å, half of the Yb1–Yb2 pairs at 3.80 Å and none of the Yb1–Yb1 pairs at 6.91 Å", "energy_meV_per_magnetic_atom": 0.0}, {"order": "parallel spins", "energy_meV_per_magnetic_atom": 0}]}, "ground_state": {"method": "r²SCAN", "program": "dft", "energy_above_hull_meV_per_atom": 0}, "notes_on_the_results": {"notes": ["By their coarse meshes of k-points, the list's energies can be several meV off.", "The lowest orders that were compared lie within 1 meV per magnetic atom of each other, so in this method the crystal would order only below about 10 K, if at all, unless other pairs of spins couple more strongly.", "The magnetic order is undecided, since the lowest states are too close to rank with confidence. One of them has a net moment of 1.0 μB per formula unit, and the values are for another.", "No state is clearly lower than this one, of those found from 69 collinear starts. The list's distances and energies, per Yb, are from rougher runs with fewer k-points, on the structure relaxed from parallel spins. With the two compared states relaxed and with the full k-points, the lowest of them lies 0.1 meV per Yb below this state, which is too little to count. In the rougher runs, an opposed order at +0.8 meV per Yb has a gap in r²SCAN that is 0.12 eV wider than parallel spins'. The list leaves out further states, from −0.1 up.", "The ground state's band edges weren't searched for again with spin–orbit coupling, so its gap with that may be too wide."]}}